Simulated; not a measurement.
{"formula": "Ba6As2NS", "space_group": "P2_1/c", "property": "plasma frequency and Fermi velocity", "method": {"name": "r²SCAN+rVV10", "program": "The DFT code and BoltzTraP2 26.3.1", "known_error": "In our tests on 28 metals, its plasma frequencies missed the measured ones by 13% in the median and were mostly too high, most of all in the magnets Fe and FeSn, at 1.7 and 2.6 times the measured."}, "notes": ["BoltzTraP2 interpolated the bands from 1739 irreducible k-points. The sums over the Fermi surface are at 300 K, without spin–orbit coupling. The plasma frequency is Drude's, unscreened. All electrons are taken to have one mean free path λ, which isn't calculated. Correlations that make electrons heavier are left out.", "These are the figures of the magnetic order that is given, and can change much with that order."], "caution": "Some of these results are doubtful; see the notes after them.", "structure": {"cell": {"a": 7.417, "b": 8.446, "c": 13.2, "beta": 124.26}, "sites": [["Ba", "4e", 0.1041, 0.2067, 0.4391], ["Ba", "4e", 0.2408, 0.6747, 0.4394], ["Ba", "4e", 0.3557, 0.0427, 0.233], ["As", "4e", 0.204, 0.0952, 0.7485], ["N", "2a", 0, 0, 0], ["S", "2d", 0.5, 0, 0.5]], "relaxed_in": "r²SCAN+rVV10", "starting_structure": "a calculated one from the Alexandria database"}, "values": {"plasma_frequency_eV": 0.86, "rms_fermi_velocity_1e5_m_per_s": 1.92, "resistivity_times_mean_free_path_1e-16_ohm_m2": 137, "lowest_plasma_frequency_eV": 0.74, "highest_plasma_frequency_eV": 1.04, "resistivity_times_mean_free_path_along_best_axis_1e-16_ohm_m2": 98.8, "resistivity_times_mean_free_path_along_worst_axis_1e-16_ohm_m2": 181, "spin_polarisation_of_current_percent": 66}, "ground_state": {"method": "r²SCAN+rVV10", "program": "dft", "energy_above_hull_meV_per_atom": 66, "magnetic_order": "ferromagnetic", "kind_of_order_is_decided_in_this_method": false}, "notes_on_the_results": {"notes": ["The plasma frequency is 1.04 eV at 10° from the normal to the bc plane, 0.78 at 10° from c and 0.74 along b, with a root mean square of 0.86.", "The resistivity times λ is 98.8 × 10⁻¹⁶ Ω m² at 10° from the normal to the bc plane, 159 at 10° from c and 181 along b, with a harmonic mean of 137.", "The mean plasma frequency is 0.79 eV for the majority spin and 0.35 eV for the minority spin, which add in squares. In these sums the two spins have 0.25 and 0.02 states per eV and atom, with root-mean-square velocities of 1.81 and 3.20 × 10⁵ m/s. With one relaxation time, the current's spin polarisation is 66%, in favour of the majority spin.", "In this method it has few carriers, whose number rests on a slight overlap of the bands, so these figures are only rough.", "The remaining notes are on the crystal's structure and ground state.", "The magnetic order is undecided, since a rougher run with opposed spins, which are slight within the atomic spheres, ended near or below parallel spins and wasn't followed up. DFT often gives a metal weak moments that the real one lacks, so this one's may not be real."]}, "run_times": {"this_property": ["r²SCAN+rVV10 single point with band energies, 12 runs (20 atoms, 140 k-points, spin-polarised): from 1.9 min (bands at 40 k-points) to 5.2 min (bands at 324 k-points) on 16 vCPUs (Intel Xeon), summing to 43 min.", "BoltzTraP2, band interpolation and Boltzmann transport, 5 runs (20 atoms, 10 bands): from 2 s (40 irreducible k-points) to 12 s (1,739 irreducible k-points) on 4 vCPUs (AMD EPYC), summing to 24 s.", "Together these used 11 vCPU-hours."]}}